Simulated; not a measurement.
{"formula": "MnHfO4", "space_group": "P2/c", "property": "magnetic ground state among collinear orders", "method": {"name": "r²SCAN+U (U = 1.7 eV on Mn)", "program": "dft", "known_error": "On oxides and halides with a U in our tests, it told rightly whether a magnet has a net moment or is an antiferromagnet in 158 of 184, missed measured ordered moments by 0.3 μB on average, and gave an order to 10 of 11 that really have none. Its competing phases and elements may have used one too. Put on one zero, their energies agreed within 0.13 meV per atom in nine of ten, but about one magnetic run in fifty ended in another state."}, "notes": ["The moments are spins alone, and a site's is that within a sphere whose radius is about 0.4 of its atom's shortest bond.", "The values with spin–orbit coupling rest on a further run, with no atom moved and the spins started along c. All the others leave it out.", "In our tests on oxides, the gap in r²SCAN with a U missed measured ones by 0.5 eV on average, and was about as often too wide as too narrow."], "caution": "Some of these results are doubtful; see the notes after them.", "values": {"magnetic_order": "antiferromagnetic", "kind_of_order_is_decided_in_this_method": true, "net_moment_μB_per_formula_unit": 0.0, "site_moments_μB": {"Mn": [2.54, -2.54]}, "with_spin_orbit": {"sizes_of_spin_moments_μB": {"Mn": 2.53}}, "without_it_on_the_same_k_points": {"sizes_of_spin_moments_μB": {"Mn": 2.54}}, "list_of_orders": [{"order": "the ground state's order (spins opposed in all of the Mn–Mn pairs at 3.03 Å, none at 4.33 Å, all at 4.75 Å and all at 5.22 Å)", "energy_meV_per_magnetic_atom": -22}, {"order": "spins opposed in all of the Mn–Mn pairs at 3.03 Å, all at 4.33 Å, all at 4.75 Å and none at 5.22 Å", "energy_meV_per_magnetic_atom": -19.2}, {"order": "spins opposed in all of the Mn–Mn pairs at 3.03 Å, none at 4.33 Å, none at 4.75 Å and all at 5.22 Å", "energy_meV_per_magnetic_atom": -15.9}, {"order": "spins opposed in all of the Mn–Mn pairs at 3.03 Å, all at 4.33 Å, none at 4.75 Å and none at 5.22 Å", "energy_meV_per_magnetic_atom": -15.8}, {"order": "parallel spins", "energy_meV_per_magnetic_atom": 0}]}, "structure": {"cell": {"a": 4.744, "b": 5.22, "c": 5.016, "beta": 97.87}, "sites": [["Mn", "2e", 0, 0.1629, 0.25], ["Hf", "2f", 0.5, 0.7132, 0.25], ["O", "4g", 0.23, 0.0826, 0.9757], ["O", "4g", 0.259, 0.4033, 0.4015]], "relaxed_in": "r²SCAN+U (U = 1.7 eV on Mn)", "starting_structure": "a calculated one from the Alexandria database"}, "ground_state": {"method": "r²SCAN+U", "program": "dft", "energy_above_hull_meV_per_atom": 50}, "notes_on_the_results": {"notes": ["By their coarse meshes of k-points, the list's energies can be several meV off.", "Spins are opposed in all of the Mn–Mn pairs at 3.03 Å and in none at 4.32 Å. The spins form (110) layers 1.1 to 2.4 Å apart, two up and two down.", "This is the lowest state found from 13 collinear starts. The list's distances and energies, per Mn, are from rougher runs with fewer k-points, on the structure relaxed from parallel spins. With the two compared states relaxed and with the full k-points, this state lies 22 meV per Mn below parallel spins. The list leaves out further states, from −11.5 up."]}}